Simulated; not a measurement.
{"formula": "Y3MgRhIr2Sn2", "space_group": "Amm2", "property": "plasma frequency and Fermi velocity", "method": {"name": "r²SCAN", "program": "The DFT code and BoltzTraP2 26.3.1", "known_error": "In our tests on 28 metals, its plasma frequencies missed the measured ones by 13% in the median and were mostly too high, most of all in the magnets Fe and FeSn, at 1.7 and 2.6 times the measured."}, "notes": ["BoltzTraP2 interpolated the bands from 483 irreducible k-points. The sums over the Fermi surface are at 300 K, without spin–orbit coupling. The plasma frequency is Drude's, unscreened. All electrons are taken to have one mean free path λ, which isn't calculated. Correlations that make electrons heavier are left out."], "structure": {"cell": {"a": 4.003, "b": 12.688, "c": 7.426}, "sites": [["Y", "2a", 0, 0, 0], ["Y", "4d", 0, 0.2085, 0.3926], ["Mg", "2b", 0.5, 0, 0.3487], ["Rh", "2a", 0, 0, 0.6059], ["Ir", "4e", 0.5, 0.1622, 0.0933], ["Sn", "4e", 0.5, 0.1286, 0.7162]], "relaxed_in": "r²SCAN", "starting_structure": "a calculated one from the Open Quantum Materials Database"}, "values": {"plasma_frequency_eV": 3.13, "rms_fermi_velocity_1e5_m_per_s": 4.05, "resistivity_times_mean_free_path_1e-16_ohm_m2": 21.9, "lowest_plasma_frequency_eV": 1.93, "highest_plasma_frequency_eV": 4.49, "resistivity_times_mean_free_path_along_best_axis_1e-16_ohm_m2": 10.9, "resistivity_times_mean_free_path_along_worst_axis_1e-16_ohm_m2": 48.4}, "ground_state": {"method": "r²SCAN", "program": "dft", "energy_above_hull_meV_per_atom": 25, "magnetic_order": "none"}, "notes_on_the_results": {"notes": ["The plasma frequency is 4.49 eV along a, 2.32 along c and 1.93 along b, with a root mean square of 3.13. On their own k-mesh, these sums have 0.48 states per eV and atom at the Fermi level.", "The resistivity times λ is 10.9 × 10⁻¹⁶ Ω m² along a, 40.0 along c and 48.4 along b, with a harmonic mean of 21.9."]}, "run_times": {"this_property": ["r²SCAN single point with band energies (9 atoms, 240 k-points, bands at 81 k-points): 37 s on 4 vCPUs (AMD EPYC).", "r²SCAN single point with band energies, 4 runs (9 atoms, 240 k-points): from 18 s (bands at 189 k-points) to 27 s (bands at 320 k-points) on 16 vCPUs (AMD EPYC), summing to 89 s.", "BoltzTraP2, band interpolation and Boltzmann transport, 3 runs (9 atoms, 7 bands): from 4 s (81 irreducible k-points) to 5 s (483 irreducible k-points) on 4 vCPUs (AMD EPYC), summing to 14 s.", "Together these used 27 vCPU-minutes."]}}